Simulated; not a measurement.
{"series": "Wet etching by H₂SO₅, as an oxidant, with 3 further water molecules: SiH₂(OH) bound to a dopant", "what_changes": "the group that leaves", "about": "These values are gathered from the members' own records, and the series may have further members that aren't given here. A pair of members is compared in the methods that have both. The methods disagree on it if two put it in opposite orders, each by more than any stated margin, and it's otherwise too close to tell if one is within that margin. Signs are counted likewise. A percentage is null where the mean size is within the margin. Agreement between methods doesn't show that they're right.", "quantities": [{"quantity": "the free-energy barrier at 25 °C, in kJ/mol, as the largest rise from the separate reactants, their complex or an intermediate", "methods_and_checks": ["Each cluster is a free molecule, whose name gives the bond that breaks after a dash, or as atoms 1 and 2 of its SMILES, and one step's rate isn't a film's etch rate. The functionals' values are def2-TZVPD single points by PySCF 2.15.1, in SMD water unless another continuum is named, on B3LYP-D4's structures, which a learned potential proposed, and with B3LYP-D4's vibrations. Any CCSD(T) is Psi4 1.11's DLPNO, with MP2's correction to the basis limit and ωB97M-V's solvation. The separate reactants are the cluster alone, and the etchant with its waters, each at 1 mol/L but for water, which is pure. Every method's barrier is along the path whose top is the lowest found by ωB97M-V, though it may start from a minimum beside that path, and every method's highest free energy is on that same path, which needn't be the lowest by the other methods. These calculations missed their check against measurements. ωB97M-V's barriers are 13 kJ/mol (17%) off on average for molecules in water, and order 49 of 53 clearly different pairs rightly, but its differences are about as far off as the measured ones are large. Against films' etch rates it's 27 kJ/mol (30%) off for Si, Ge and their compounds, and 44 (54%) too low for metals' oxides. It orders only 24 of 35 clear pairs of films rightly, and wrongly makes nitride faster than silica in dilute HF, and Ge slower than Si in H₂O₂.", "In our oxidations by peroxides, ωB97M-V is on average 14 kJ/mol (about 12% of the barrier) above CCSD(T) at 100 highest saddles whose O–O is over 1.7 Å, by up to 49, but on average level with it at 292 shorter ones. So a barrier with a long O–O is probably too high, and its choice between two mechanisms with unlike O–O lengths is unreliable.", "The products' complex is the lowest oxidised form that was found, which may lie further steps beyond the last saddle.", "The etchant's parts start together, and the cost of bringing them together from a dilute bath is left out."], "members": [{"member": "SiH₂(OH)–SiH₃", "note": "Oxidation in several steps. Its zero leaves out the coming together of HSO₅⁻ and H₃O⁺ from a dilute bath, whose free energy is +20 kJ/mol by ωB97M-V at 1 mol/L, from three waters round each.", "ωB97M-V": 86.8, "PBE0-D3(BJ)": 71.8, "r²SCAN-D4": 53.4, "LC-ωPBE-D3(BJ)": 103.7, "ωB97M-V in C-PCM": 97.4}, {"member": "SiH₂(OH)–PH₂", "note": "Oxidation in several steps. Its zero leaves out the coming together of HSO₅⁻ and H₃O⁺ from a dilute bath, whose free energy is +20 kJ/mol by ωB97M-V at 1 mol/L, from three waters round each. Its record lists a doubt.", "ωB97M-V": 88.7, "PBE0-D3(BJ)": 65.0, "r²SCAN-D4": 41.7, "LC-ωPBE-D3(BJ)": 101.3, "ωB97M-V in C-PCM": 88.0}, {"member": "SiH₂(OH)–AsH₂", "note": "Oxidation in several steps. Its zero leaves out the coming together of HSO₅⁻ and H₃O⁺ from a dilute bath, whose free energy is +20 kJ/mol by ωB97M-V at 1 mol/L, from three waters round each. Its record lists a doubt.", "ωB97M-V": 89.3, "PBE0-D3(BJ)": 63.3, "r²SCAN-D4": 40.1, "LC-ωPBE-D3(BJ)": 99.9, "ωB97M-V in C-PCM": 92.4}, {"member": "SiH₂(OH)–SbH₂", "note": "Oxidation in one step. Its zero leaves out the coming together of HSO₅⁻ and H₃O⁺ from a dilute bath, whose free energy is +20 kJ/mol by ωB97M-V at 1 mol/L, from three waters round each. Its record lists a doubt.", "ωB97M-V": 67.4, "LC-ωPBE-D3(BJ)": 65.6, "ωB97M-V in C-PCM": 63.4}]}, {"quantity": "the path's highest free energy above the separate reactants at 25 °C, in kJ/mol", "methods_and_checks": ["Each cluster is a free molecule, whose name gives the bond that breaks after a dash, or as atoms 1 and 2 of its SMILES, and one step's rate isn't a film's etch rate. The functionals' values are def2-TZVPD single points by PySCF 2.15.1, in SMD water unless another continuum is named, on B3LYP-D4's structures, which a learned potential proposed, and with B3LYP-D4's vibrations. Any CCSD(T) is Psi4 1.11's DLPNO, with MP2's correction to the basis limit and ωB97M-V's solvation. The separate reactants are the cluster alone, and the etchant with its waters, each at 1 mol/L but for water, which is pure. Every method's barrier is along the path whose top is the lowest found by ωB97M-V, though it may start from a minimum beside that path, and every method's highest free energy is on that same path, which needn't be the lowest by the other methods. These calculations missed their check against measurements. ωB97M-V's barriers are 13 kJ/mol (17%) off on average for molecules in water, and order 49 of 53 clearly different pairs rightly, but its differences are about as far off as the measured ones are large. Against films' etch rates it's 27 kJ/mol (30%) off for Si, Ge and their compounds, and 44 (54%) too low for metals' oxides. It orders only 24 of 35 clear pairs of films rightly, and wrongly makes nitride faster than silica in dilute HF, and Ge slower than Si in H₂O₂.", "In our oxidations by peroxides, ωB97M-V is on average 14 kJ/mol (about 12% of the barrier) above CCSD(T) at 100 highest saddles whose O–O is over 1.7 Å, by up to 49, but on average level with it at 292 shorter ones. So a barrier with a long O–O is probably too high, and its choice between two mechanisms with unlike O–O lengths is unreliable.", "The products' complex is the lowest oxidised form that was found, which may lie further steps beyond the last saddle.", "The etchant's parts start together, and the cost of bringing them together from a dilute bath is left out."], "members": [{"member": "SiH₂(OH)–SiH₃", "ωB97M-V": 86.8, "PBE0-D3(BJ)": 71.8, "r²SCAN-D4": 53.4, "LC-ωPBE-D3(BJ)": 103.7, "ωB97M-V in C-PCM": 97.4}, {"member": "SiH₂(OH)–PH₂", "ωB97M-V": 88.7, "PBE0-D3(BJ)": 65.0, "r²SCAN-D4": 41.7, "LC-ωPBE-D3(BJ)": 101.3, "ωB97M-V in C-PCM": 88.0}, {"member": "SiH₂(OH)–AsH₂", "ωB97M-V": 89.3, "PBE0-D3(BJ)": 63.3, "r²SCAN-D4": 40.1, "LC-ωPBE-D3(BJ)": 99.9, "ωB97M-V in C-PCM": 92.4}, {"member": "SiH₂(OH)–SbH₂", "ωB97M-V": 67.4, "LC-ωPBE-D3(BJ)": 65.6, "ωB97M-V in C-PCM": 63.4}]}, {"quantity": "the free energy of the whole reaction with the neutral reagent, between separate molecules with no explicit water at 25 °C, in kJ/mol", "methods_and_checks": ["Each cluster is a free molecule, whose name gives the bond that breaks after a dash, or as atoms 1 and 2 of its SMILES, and one step's rate isn't a film's etch rate. The functionals' values are def2-TZVPD single points by PySCF 2.15.1, in SMD water unless another continuum is named, on B3LYP-D4's structures, which a learned potential proposed, and with B3LYP-D4's vibrations. Any CCSD(T) is Psi4 1.11's DLPNO, with MP2's correction to the basis limit and ωB97M-V's solvation. The separate reactants are the cluster alone, and the etchant with its waters, each at 1 mol/L but for water, which is pure.", "Against eight measured equilibria, ωB97M-V's net reactions are 28 kJ/mol (109%) too favourable for the four in which HF replaces a borate's OH, and 6 (47%) off on average for the rest."], "members": [{"member": "SiH₂(OH)–SiH₃", "ωB97M-V": -559.2, "PBE0-D3(BJ)": -532.5, "r²SCAN-D4": -540.0, "LC-ωPBE-D3(BJ)": -550.5, "CCSD(T)": -566.6, "ωB97M-V in C-PCM": -560.4}, {"member": "SiH₂(OH)–BH₃⁻", "ωB97M-V": -499.5, "PBE0-D3(BJ)": -479.6, "r²SCAN-D4": -483.1, "LC-ωPBE-D3(BJ)": -494.6, "CCSD(T)": -508.9, "ωB97M-V in C-PCM": -496.9}, {"member": "SiH₂(OH)–PH₂", "ωB97M-V": -421.1, "PBE0-D3(BJ)": -398.9, "r²SCAN-D4": -398.2, "LC-ωPBE-D3(BJ)": -415.5, "CCSD(T)": -424.2, "ωB97M-V in C-PCM": -423.6}, {"member": "SiH₂(OH)–AsH₂", "ωB97M-V": -410.5, "PBE0-D3(BJ)": -388.7, "r²SCAN-D4": -389.5, "LC-ωPBE-D3(BJ)": -405.2, "CCSD(T)": -412.5, "ωB97M-V in C-PCM": -402.5}, {"member": "SiH₂(OH)–SbH₂", "ωB97M-V": -446.5, "PBE0-D3(BJ)": -423.1, "r²SCAN-D4": -428.9, "LC-ωPBE-D3(BJ)": -442.8, "CCSD(T)": -452.5, "ωB97M-V in C-PCM": -436.5}], "agreement": {"margin": 4.0, "all methods": {"on_each_member's_sign": {"agree": 5, "disagree": 0}, "on_each_pair's_order": {"agree": 10, "disagree": 0}}, "PBE0-D3(BJ) against ωB97M-V": {"on_each_member's_sign": {"agree": 5, "disagree": 0}, "on_each_pair's_order": {"agree": 10, "disagree": 0}, "mean_difference": 22.8, "mean_absolute_difference_as_percent_of_the_mean_size": 4.9, "mean_absolute_difference_in_changes_between_members_as_percent_of_their_mean_size": 4.0}, "r²SCAN-D4 against ωB97M-V": {"on_each_member's_sign": {"agree": 5, "disagree": 0}, "on_each_pair's_order": {"agree": 10, "disagree": 0}, "mean_difference": 19.4, "mean_absolute_difference_as_percent_of_the_mean_size": 4.2, "mean_absolute_difference_in_changes_between_members_as_percent_of_their_mean_size": 4.4}, "LC-ωPBE-D3(BJ) against ωB97M-V": {"on_each_member's_sign": {"agree": 5, "disagree": 0}, "on_each_pair's_order": {"agree": 10, "disagree": 0}, "mean_difference": 5.64, "mean_absolute_difference_as_percent_of_the_mean_size": 1.2, "mean_absolute_difference_in_changes_between_members_as_percent_of_their_mean_size": 2.8}, "CCSD(T) against ωB97M-V": {"on_each_member's_sign": {"agree": 5, "disagree": 0}, "on_each_pair's_order": {"agree": 10, "disagree": 0}, "mean_difference": -5.58, "mean_absolute_difference_as_percent_of_the_mean_size": 1.2, "mean_absolute_difference_in_changes_between_members_as_percent_of_their_mean_size": 5.1}, "ωB97M-V in C-PCM against ωB97M-V": {"on_each_member's_sign": {"agree": 5, "disagree": 0}, "on_each_pair's_order": {"agree": 10, "disagree": 0}, "mean_difference": 3.38, "mean_absolute_difference_as_percent_of_the_mean_size": 1.0, "mean_absolute_difference_in_changes_between_members_as_percent_of_their_mean_size": 9.1}}}]}